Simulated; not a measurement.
{"formula": "C10H6CuN4O4", "space_group": "P2_1/c", "property": "refractive index and optical absorption", "method": {"name": "r²SCAN+rVV10 by independent particles, moved to HSE06's gap, without excitons, local fields, phonons or spin–orbit coupling", "program": "dft", "known_error": "We have no test on magnets, and in our tests on 54 other crystals with direct gaps over 1.2 eV, it missed the refractive index measured below the gap by 3% on average."}, "notes": ["In a magnet one shift for all transitions is crude, and those within an ion's own shell, which colour many such crystals, are missing. Local fields, which are strong in a molecule or a molecular ion, would lower the index most along its bonds, and can halve the birefringence, though they hardly changed a carbonate's.", "The onsets share the error of HSE06's gap. In our tests on nine magnetic oxides of copper, HSE06's gap was always wider than the measured one, by 1.4 eV on average.", "The remaining notes are on the crystal's structure and ground state.", "r²SCAN binds monovalent Cu in oxides too weakly against divalent Cu and the metal, by about 0.1 eV for each Cu atom in our test against measurement. So it makes Cu₂O unstable against CuO and Cu, though the real one is stable.", "Without a U, the gap in r²SCAN+rVV10 of a compound with moments on an open d shell can be several times too narrow.", "r²SCAN+rVV10 can choose the wrong magnetic order, or give one to a crystal that really has none."], "caution": "The crystal's structure or ground state is in some doubt; see the notes after the results.", "values": {"refractive_index_at_long_wavelengths": 1.8, "electronic_permittivity": 3.26, "refractive_index_at_589_nm": 1.85, "refractive_index_at_589_nm_by_polarisation": {"at 28° from c": 1.53, "along b": 1.95, "at 29° from a": 2.03}, "birefringence_at_long_wavelengths": 0.449, "birefringence_at_589_nm": 0.493, "abbe_number": 25, "onset_of_direct_absorption_at_1_per_μm_eV": 4.14, "onset_above_band_gap_eV": 0.48, "onset_of_direct_absorption_at_10_per_μm_eV": 4.51, "direct_absorption_at_589_nm_per_μm": 0, "efficiency_of_an_ideal_solar_cell_0.5_μm_thick_by_direct_absorption_percent": 0.0}, "structure": {"cell": {"a": 5.112, "b": 13.039, "c": 7.338, "beta": 91.19}, "sites": [["Cu", "2a", 0, 0, 0], ["C", "4e", 0.0174, 0.2274, 0.0474], ["C", "4e", 0.0842, 0.6762, 0.9904], ["C", "4e", 0.3241, 0.6714, 0.0825], ["C", "4e", 0.3344, 0.6559, 0.607], ["C", "4e", 0.4525, 0.5572, 0.6798], ["O", "4e", 0.3065, 0.0221, 0.157], ["O", "4e", 0.3289, 0.0574, 0.7467], ["N", "4e", 0.1093, 0.6438, 0.5122], ["N", "4e", 0.4498, 0.7446, 0.6417], ["H", "4e", -0.0202, 0.6082, 0.9455], ["H", "4e", 0.1967, 0.2163, 0.1267], ["H", "4e", 0.4168, 0.5985, 0.1128]], "relaxed_in": "r²SCAN+rVV10", "starting_structure": "a measured one from the Crystallography Open Database"}, "ground_state": {"method": "r²SCAN+rVV10", "program": "dft", "energy_above_hull_meV_per_atom": 232, "magnetic_order": "ferromagnetic", "kind_of_order_is_decided_in_this_method": false}, "notes_on_the_results": {"notes": ["Every transition is moved up by 1.61 eV, which makes the least direct gap 3.74 eV, as in HSE06. The band gap in HSE06 is 3.66 eV, and without phonons nothing is absorbed between the two.", "The transition across r²SCAN+rVV10's least direct gap, at Γ, is forbidden or nearly so: its Kane energy 2|p|²/m is under 0.01 eV. The first transition at that point whose mean Kane energy is 1 eV or more lies 1.65 eV higher.", "Direct absorption that is under 1 per μm, but can still matter in a thick piece, begins at the least direct gap of 3.74 eV.", "Some polarisation reaches 1 per μm at 3.99 eV, and at 4.63 eV all of them do, a spread of 0.64 eV. The first polarisation lies at 5° from a and the last at 24° from c, 60° apart. In between, the strongest absorption falls back to 0.94 per μm, at 4.26 eV.", "Up to 11 eV, the mean ε₂, smoothed by 0.1 eV, has peaks of 1.7 at 5.0 eV, 5.0 at 6.5 eV, 2.3 at 8.0 eV and 1.2 at 9.7 eV.", "The remaining notes are on the crystal's structure and ground state.", "Its volume ends 6% smaller than in the measured structure from which it began. The calculation leaves out thermal and zero-point expansion.", "The magnetic order is undecided, since the lowest states are too close to rank with confidence."]}, "run_times": {"this_property": ["HSE06 single point with band energies (50 atoms, 18 k-points, bands at 7 k-points, spin-polarised): 61 s on 16 vCPUs (AMD EPYC).", "r²SCAN+rVV10 single point with independent-particle optics (50 atoms, 80 k-points, 40-point k-mesh for the optics, 230 bands, k·p interpolation between the k-points, spin-polarised): 2.1 min on 16 vCPUs (Intel Xeon).", "r²SCAN+rVV10 single point with independent-particle optics (50 atoms, 80 k-points, 1 k-point for the optics, 65 empty bands, spin-polarised): 51 s on 16 vCPUs (AMD EPYC).", "Together these used 63 vCPU-minutes."]}}